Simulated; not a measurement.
{"step": "ZrBr2* + H* → ZrBr* + HBr*", "face": "D0₂₃-ZrAl₃(110)", "about": "Part of a network of reactions for the thermal atomic layer deposition of ZrAl3 on itself. The slab was cut from the crystal at rev-vdW-DF2's lattice (a = 4.007, c = 17.296 Å), and is 8.6 Å thick, with its lowest 57% of atoms held and Al outermost. In rev-vdW-DF2 it had the lowest surface energy of 26 endings of 5 low-index faces that aren't polar, each in its smallest cell, at chemical potentials midway between those of the film's equilibria with its two neighbouring solids. In rev-vdW-DF2's tests of this slab with Cl, CO and an adatom, a finer k-mesh than the energies' moved an energy of adsorption by up to 0.03 eV (1.9%), a wider cell (where the site was the same) by 0.01 eV (0.7%), and more held layers by 0.05 eV (3.6%), where the percentages are of those energies' mean size. The film is taken to be this form of the crystal, though it may grow in another, or be amorphous.", "method": "Plane-wave PAW DFT in our DFT code. rev-vdW-DF2 made the structures and vibrations, from starts that learned potentials proposed, and r²SCAN+rVV10, optB88-vdW and RPBE are single points on those structures. optB88-vdW is close kin to rev-vdW-DF2, so their agreement shows little, and RPBE has no dispersion, so it binds large fragments too weakly. A star marks what is adsorbed. Each fragment is alone in its cell on a clean face, where a film that grows is crowded and rough. Energies are electronic, with no zero-point energy unless they say so. The slab is Al66Zr18, with its lowest 48 atoms held, in a cell of 1.47 nm² by 25 Å, with a dipole correction. Its k-mesh is 2×2 shifted for structures and 3×3 shifted for energies, which are extrapolated from a Gaussian smearing of 0.2 eV. Each energy had a search for lower electronic states. rev-vdW-DF2's also tested for a magnet, and the other methods have spin only where it found one. Wavenumbers are with the slab held still, so by the reduced mass the stretch of a bond to one of its atoms is too low, by up to about half where that atom is much the lighter. Reactants and products are each at their lowest found, and apart, from runs that aren't among those timed here. Atoms count as bonded within 1.22 times the sum of their covalent radii plus 0.1 Å, and hollows of different stacking aren't told apart.", "search": "The learned potential PET-MAD began 36 scans and 80 guesses with the bonds half made, and refined the lowest, which it also tried at 24 other places. Another learned potential climbed from 32 copies of the lowest tops. DFT tried 3 of the lowest paths, and a lower one may exist. Moves between sites and conformers are taken to be faster than the step. One calculator jumped between all these structures, which is the likely cause of any warning on its trajectory's energy.", "known_errors": ["Against 15 barriers of small molecules on Ru, Rh, Ir and NiAl, derived from measurements (three are those of functionals that match molecular beams, one of them RPBE), the mean absolute error was 0.41 eV (46% of the mean size) in rev-vdW-DF2, 0.50 (55%) in r²SCAN+rVV10, 0.35 (39%) in optB88-vdW and 0.16 (18%) in RPBE. On average rev-vdW-DF2 put the 7 from the gas 0.56 eV (77%) too low, the 5 splittings on the surface 0.29 eV (31%) too low and the 3 recombinations 0.28 eV (22%) too high. In rev-vdW-DF2, 29 differences between them of over 0.2 eV (0.87 on average) were 58% off, and 86% had the right sign. So rev-vdW-DF2 missed our pass mark (0.2 eV and 25%, with differences under 50% off and 85% right in sign). RPBE met it. Trends between faces are barely tested. No measured case had a halogen, a precursor or a large ligand, or was on Mo or a silicide.", "In all 26 whole reactions that were checked against tabulated enthalpies (of metal halides, carbonyls and RuO₄), all four methods put the way from the gaseous precursor to the film too far uphill, by a mean 1.6 to 1.9 eV a molecule (47% to 57% of the mean size). Their spread doesn't show this error, and how it's shared among the steps is unknown.", "A random 162 steps were searched again on PET-MAD alone, about three times as hard and from another seed. In rev-vdW-DF2 its top was over 0.1 eV lower (about 14% of a typical barrier) in 24, and that much higher in 11. Only 10 of the lower ones were converged saddles that lead to the products, and those were at most 0.5 eV lower.", "As a test of the program alone, VASP made r²SCAN+rVV10 single points on the same structures for 1099 steps of smaller fragments without spin. Its barriers differed from our DFT code's by a mean 0.004 eV (0.6% of their mean size), and by at most 0.03."], "outcome": "The top is a saddle that was converged on DFT's forces, with a negative curvature along its mode. DFT relaxations from its two sides gave the structures before and after it. Those could stop at 0.05 eV/Å, so either may be a shelf and no true minimum.", "top_above_the_reactants_eV": {"rev-vdW-DF2": 2.01, "r²SCAN+rVV10": 2.17, "optB88-vdW": 2.03, "RPBE": 1.83, "range": "0.34 eV, 17% of their mean size (0.16 eV without RPBE)"}, "reaction_energy_eV": {"rev-vdW-DF2": 2.0, "r²SCAN+rVV10": 2.16, "optB88-vdW": 2.03, "RPBE": 1.78, "range": "0.38 eV, 19% of their mean size (0.16 eV without RPBE)", "signs": "agree"}, "rates": {"about": "By transition-state theory, at kT/h over the highest in free energy of the top and the two sides, with no tunnelling, diffusion or count of equivalent paths. Where two fragments meet, a constant is per site, and is to be multiplied by both coverages. The adsorbate's atoms vibrate harmonically on a rigid slab, with imaginary modes and those under 50 cm⁻¹ raised to that, which understates the entropy of what is loosely bound.", "°C": [200, 300, 400], "forward": {"rev-vdW-DF2_zero_point_change_to_the_top_eV": -0.01, "rev-vdW-DF2_prefactor_over_the_top_at_300_°C_per_s": "1.1e+13", "log10_rate_constant_per_s": {"rev-vdW-DF2": [-8.3, -4.5, -1.9], "r²SCAN+rVV10": [-10.0, -5.9, -3.0], "optB88-vdW": [-8.5, -4.7, -2.0], "RPBE": [-6.3, -2.9, -0.5], "range": [3.7, 3.0, 2.5], "range_without_RPBE": [1.7, 1.4, 1.1]}}, "backward": {"rev-vdW-DF2_zero_point_change_to_the_top_eV": 0.0, "rev-vdW-DF2_prefactor_over_the_top_at_300_°C_per_s": "2.3e+12", "log10_rate_constant_per_s": {"rev-vdW-DF2": [12.2, 12.3, 12.3], "r²SCAN+rVV10": [12.3, 12.3, 12.4], "optB88-vdW": [12.3, 12.3, 12.3], "RPBE": [11.9, 12.0, 12.0], "range": [0.4, 0.3, 0.4], "range_without_RPBE": [0.1, 0.0, 0.1]}}}, "in_rev-vdW-DF2": {"apart": {"ZrBr2*": "Zr to 5 Al; Br to 1 Al (×2)", "H*": "H to 2 Al", "ZrBr*": "Zr to 5 Al", "HBr*": "no bond to the slab"}, "along_the_path": {"before": {"eV_against_the_top_on_the_structures_mesh": -2.01, "parting_Zr1–Br2_Å": 2.67, "forming_Br2–H4_Å": 2.76, "bonded": "Zr to 5 Al and 1 Zr; Br to 1 Al (×2); H to 1 Al and 1 Zr"}, "top": {"eV_against_the_top_on_the_structures_mesh": 0.0, "parting_Zr1–Br2_Å": 4.26, "forming_Br2–H4_Å": 1.48, "bonded": "Zr to 5 Al"}, "after": {"eV_against_the_top_on_the_structures_mesh": -0.01, "parting_Zr1–Br2_Å": 4.67, "forming_Br2–H4_Å": 1.48, "bonded": "Zr to 5 Al"}}, "at_the_top": {"bonds_to_the_slab_Å": {"Zr1–Al(s)": [2.77, 2.85, 2.87, 2.91, 2.92]}, "own_bonds_Å": {"Zr1–Br3": 2.52, "Br2–H4": 1.48}, "bader_charge_e": 0.38, "bader_charges_e": {"Zr1": 1.11, "Br2": -0.22, "Br3": -0.6, "H4": 0.09}, "work_function_eV": {"clean": 4.21, "with_it": 4.83}, "largest_move_of_a_slab_atom_Å": 0.4, "wavenumbers_cm-1": "15i 19 21 26 38 101 116 148 175 275 279 1976", "structure_Å": "Zr1 0.00 0.00 1.26; Br2 -3.15 -2.36 2.88; Br3 0.19 0.53 3.71; H4 -2.53 -2.70 1.58; Al(s) 0.03 -0.06 -1.52; Al(s) 0.57 -2.58 0.12; Al(s) 2.56 -0.55 0.11; Al(s) -0.51 2.47 -0.19; Al(s) -2.49 0.46 -0.19"}}, "run_times": ["a search for a fragment's poses with the learned potential PET-MAD (87 atoms): 360 s on 16 vCPUs (Intel Xeon).", "a search for a step's saddles with the learned potential PET-MAD (88 atoms): 3,010 s on 16 vCPUs (AMD EPYC).", "rev-vdW-DF2 search for a saddle and its ends in our DFT code, with the learned potential PET-MAD choosing the steps, 2 runs (88 atoms): 139 to 677 s each on 16 vCPUs (AMD EPYC).", "rev-vdW-DF2 relaxation of a slab in our DFT code (84 atoms): 34 s on 16 vCPUs (Intel Xeon).", "rev-vdW-DF2 single point on a slab in our DFT code, with a search for lower electronic states, 3 runs (84 to 88 atoms): 63 to 448 s each on 16 vCPUs (AMD EPYC, Intel Xeon).", "r²SCAN+rVV10 single point on a slab in our DFT code, with a search for lower electronic states, 2 runs (84 to 88 atoms): 99 to 369 s each on 16 vCPUs (AMD EPYC, Intel Xeon).", "optB88-vdW single point on a slab in our DFT code, with a search for lower electronic states, 2 runs (84 to 88 atoms): 33 to 56 s each on 16 vCPUs (AMD EPYC).", "RPBE single point on a slab in our DFT code, with a search for lower electronic states, 2 runs (84 to 88 atoms): 31 to 32 s each on 16 vCPUs (AMD EPYC).", "searches for saddles and their ends with a learned potential, and not DFT (88 atoms): 9 s on one shared H100.", "rev-vdW-DF2 force constants of an adsorbate by finite differences in our DFT code (88 atoms): 536 s on 16 vCPUs (Intel Xeon)."]}